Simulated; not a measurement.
{"title": "Ru dissolved in HfB₂", "series": ["Guests in HfB₂, between the sites", "Guests in HfB₂, on the B site", "Guests in HfB₂, on the Hf site", "Ru in conducting borides, oxides and phosphides, between the sites", "Ru in conducting borides, oxides and phosphides, on a metal's site", "Ru in conducting borides, oxides and phosphides, on a non-metal's site"], "method": "Plane-wave PAW DFT in our DFT code, in a neutral periodic cell of the ideal crystal, of fixed size, at 0 K, with no zero-point energy or spin–orbit coupling. The learned potential PET-OMat-S 1.0 proposed starting structures, and gives none of the values. r²SCAN relaxed them with quicker settings: a 2×2×2 k-mesh, a smearing of 0.2 eV, coarser grids, larger cores for a host's late metals, and plane waves that fade out around 390 eV. r²SCAN's energies are single points at those structures, on a 5×5×5 mesh (interpolated from a coarser one) with that cutoff at 450 eV and a search for lower electronic and magnetic states, and are extrapolated from a smearing of 0.1 eV to none. PBEsol, RPBE and optB86b-vdW gave single points on the coarse mesh, with spin only where r²SCAN has moments and with those structures stretched to each one's own lattice, and take r²SCAN's correction for the mesh.", "definitions": "A solution energy is that of putting one guest atom in the crystal, and is positive where that costs energy. The guest comes from hexagonal close-packed Ru. A removed host atom goes to a reservoir at either of two limits. Each is where the host meets that pure element (hexagonal close-packed Hf; α-rhombohedral B) or, if that comes first, where the other element's vacancies cost nothing. Each method has its own limits, which are named as in r²SCAN. These are outer bounds, which ignore antisites, the host's other compounds and any that the guest would form. A relaxation volume is by how much the defect would swell the crystal at a fixed shape (which the bulk modulus also assumes), from the cell's pressure. The strain energy is roughly what that swelling would take off the solution energy, and hasn't been taken off. A route's highest saddle includes the making of any vacancy, and so is its activation energy in equilibrium, along its easiest direction. Routes and sites that aren't listed aren't compared, and may be lower.", "known_errors": "These solution energies haven't been checked against measurements. Interstitials' barriers in compounds haven't been checked against measurements. In compounds, activation energies were on average 51% off the measured ones, and 9 of 10 were too high. That misses our mark for the values. In tests, a final mesh 1.6 times as dense moved 9 solution energies by 0.03 eV on average (0.9% of their size, and 0.06 eV at most). Cells of twice the size moved 15 solution energies by 0.05 eV on average (1.4% of their size, and 0.19 eV at most). VASP in our DFT code's place moved 9 solution energies by 0.01 eV on average (0.3% of their size, and 0.03 eV at most).", "doubts": ["Some of these results are doubtful; see the notes after them."], "host": {"name": "HfB₂", "structure": "AlB₂ type", "space_group": "P6/mmm (191)", "r²SCAN lattice constants, Å": [3.137, 3.137, 3.479], "r²SCAN bulk modulus, GPa": 258, "supercell": "192 sites, at least 12.55 Å from their images", "formation energy, eV per atom": {"r²SCAN": -1.07, "PBEsol": -1.08, "RPBE": -0.98, "optB86b-vdW": -1.04}, "r²SCAN mean Bader charges, e": {"Hf": 1.69, "B": -0.85}, "r²SCAN chemical potentials, in eV from the pure elements'": {"Hf-rich": {"Hf": 0.0, "B": -1.6}, "B-rich": {"Hf": -3.21, "B": 0.0}}}, "sites": {"on the Hf site": {"solution energy, eV": {"against pure Hf": {"r²SCAN": 4.65, "PBEsol": 4.56, "RPBE": 4.26, "optB86b-vdW": 4.47}, "Hf-rich": {"r²SCAN": 4.65, "PBEsol": 4.56, "RPBE": 4.26, "optB86b-vdW": 4.47}, "B-rich": {"r²SCAN": 1.44, "PBEsol": 1.33, "RPBE": 1.32, "optB86b-vdW": 1.35}}, "agreement": "r²SCAN, PBEsol, RPBE and optB86b-vdW put its value against pure Hf from 4.26 to 4.65 eV, a spread of 8% of r²SCAN's value.", "in r²SCAN": {"guest's nearest atoms' distances, Å": {"B": [2.5, 2.5, 2.5, 2.5, 2.5, 2.5, 2.51, 2.51, 2.51, 2.51, 2.51, 2.51], "Hf": [3.12, 3.12, 3.12, 3.13, 3.13, 3.14]}, "guest's Bader charge, e": 0.21, "guest's Bader volume, Å³": 14.3, "guest's moment, μB": 0.49, "relaxation volume, Å³": -3.3, "those distances in the perfect crystal, Å": {"B": [2.51, 2.51, 2.51, 2.51, 2.51, 2.51, 2.51, 2.51, 2.51, 2.51, 2.51, 2.51], "Hf": [3.14, 3.14, 3.14, 3.14, 3.14, 3.14]}, "guest's distance from the site, Å": 0.01, "largest move of a host atom, Å": 0.03, "strain energy of the fixed cell, eV": 0.0, "atoms around the guest (x y z from it, Å)": "B 0.00 -1.79 1.74; B 0.00 -1.79 -1.75; B -1.55 -0.89 1.75; B 1.56 -0.89 1.74; B -1.55 0.91 1.74; B 1.56 -0.89 -1.75; B -1.55 -0.89 -1.75; B -1.55 0.91 -1.75; B 0.00 1.80 1.74; B 1.56 0.91 1.75; B 0.00 1.80 -1.75; B 1.56 0.91 -1.75; Hf -1.56 -2.70 0.00; Hf 1.57 -2.70 0.00; Hf -3.12 0.01 0.00; Hf 3.13 0.01 0.00; Hf -1.56 2.72 0.00; Hf 1.56 2.72 0.00"}}, "on the B site": {"solution energy, eV": {"against pure B": {"r²SCAN": 6.09, "PBEsol": 6.29, "RPBE": 5.8, "optB86b-vdW": 6.1}, "Hf-rich": {"r²SCAN": 4.49, "PBEsol": 4.67, "RPBE": 4.33, "optB86b-vdW": 4.54}, "B-rich": {"r²SCAN": 6.09, "PBEsol": 6.29, "RPBE": 5.8, "optB86b-vdW": 6.1}}, "agreement": "r²SCAN, PBEsol, RPBE and optB86b-vdW put its value against pure B from 5.80 to 6.29 eV, a spread of 8% of r²SCAN's value.", "in r²SCAN": {"guest's nearest atoms' distances, Å": {"B": [2.0, 2.01, 2.01], "Hf": [2.59, 2.59, 2.59, 2.59, 2.6, 2.6]}, "guest's Bader charge, e": -1.36, "guest's Bader volume, Å³": 15.7, "guest's moment, μB": 0.0, "relaxation volume, Å³": 17.1, "those distances in the perfect crystal, Å": {"B": [1.81, 1.81, 1.81]}, "guest's distance from the site, Å": 0.01, "largest move of a host atom, Å": 0.2, "strain energy of the fixed cell, eV": 0.12, "atoms around the guest (x y z from it, Å)": "B -1.74 -1.00 0.00; B 1.75 -1.00 0.00; B 0.01 2.01 0.00; Hf 0.01 -1.86 -1.81; Hf 0.01 -1.86 1.81; Hf -1.61 0.94 -1.81; Hf -1.61 0.94 1.81; Hf 1.62 0.94 1.80; Hf 1.62 0.94 -1.80; B -1.60 -2.74 0.00; B -3.18 -0.01 0.00; B 1.62 -2.74 0.00; B -1.57 2.77 0.00; B 3.19 -0.01 0.00; B 1.59 2.77 0.00; B 0.01 0.01 3.49; B 0.01 0.01 -3.49"}}, "added, as an interstitial": {"solution energy, eV": {"r²SCAN": 9.58, "PBEsol": 9.8, "RPBE": 9.07, "optB86b-vdW": 9.48}, "agreement": "r²SCAN, PBEsol, RPBE and optB86b-vdW put it from 9.07 to 9.80 eV, a spread of 8% of r²SCAN's value.", "in r²SCAN": {"form": "The guest is on a site of B, 0.07 Å from its centre. Empty or shared site: B (1.7 Å from the guest). An atom of B (2.0 Å from the guest) lies off the sites, 1.46 Å from an atom of B. An atom of B (2.0 Å from the guest) lies off the sites, 1.46 Å from an atom of B.", "guest's nearest atoms' distances, Å": {"B": [2.01, 2.01, 2.05, 2.05], "Hf": [2.6, 2.6]}, "guest's moment, μB": 0.0, "relaxation volume, Å³": 29.4, "atoms around the guest (x y z from it, Å)": "B -0.73 1.87 0.00; B 0.73 1.88 0.00; B 1.76 -1.05 0.00; B -1.76 -1.05 0.00; Hf 0.00 -1.90 1.78; Hf 0.00 -1.90 -1.78; Hf 1.69 0.83 1.84; Hf 1.69 0.83 -1.84; Hf -1.69 0.83 -1.84; Hf -1.69 0.83 1.84; B 3.23 -0.09 0.00; B -3.23 -0.09 0.00; B -1.62 -2.80 0.00; B 1.61 -2.80 0.00; B 1.93 2.80 0.00; B -1.93 2.80 0.00; B 0.00 -0.07 -3.48; B 0.00 -0.07 3.48", "strain energy of the fixed cell, eV": 0.37}}}, "compared": {"Hf-rich": {"lowest of these sites": {"r²SCAN": "B site", "PBEsol": "Hf site", "RPBE": "Hf site", "optB86b-vdW": "Hf site"}, "each route's highest saddle over the guest on its lowest site, eV": {"as an interstitial": {"r²SCAN": 7.66, "PBEsol": 7.62, "RPBE": 7.5, "optB86b-vdW": 7.5}, "by Hf vacancies": {"r²SCAN": 9.6, "PBEsol": 10.13, "RPBE": 8.95, "optB86b-vdW": 9.57}}, "lowest of these routes": {"r²SCAN": "as an interstitial", "PBEsol": "as an interstitial", "RPBE": "as an interstitial", "optB86b-vdW": "as an interstitial"}}, "B-rich": {"lowest of these sites": {"r²SCAN": "Hf site", "PBEsol": "Hf site", "RPBE": "Hf site", "optB86b-vdW": "Hf site"}, "each route's highest saddle over the guest on its lowest site, eV": {"as an interstitial": {"r²SCAN": 10.71, "PBEsol": 10.85, "RPBE": 10.43, "optB86b-vdW": 10.62}, "by Hf vacancies": {"r²SCAN": 6.22, "PBEsol": 6.9, "RPBE": 6.02, "optB86b-vdW": 6.44}}, "lowest of these routes": {"r²SCAN": "by Hf vacancies", "PBEsol": "by Hf vacancies", "RPBE": "by Hf vacancies", "optB86b-vdW": "by Hf vacancies"}}}, "notes_on_the_results": {"doubts": ["The route as an interstitial has doubts, which its own record lists.", "The route by Hf vacancies has doubts, which its own record lists."]}, "run_times": ["r²SCAN relaxation of the perfect supercell, in our DFT code (192 atoms): 156 s on 16 vCPUs (AMD EPYC).", "r²SCAN single points at the full cutoff, on the fine mesh with a search for lower electronic states, and on the coarse mesh, in our DFT code, 8 runs (192 to 193 atoms): 1,118 to 4,921 s each on 32 vCPUs (AMD EPYC, AMD EPYC 9755, Intel Xeon).", "single points in PBEsol, RPBE, optB86b-vdW, in our DFT code, 3 runs (192 to 193 atoms): 279 to 1,980 s each on 8 vCPUs (AMD EPYC, Intel Xeon).", "relaxations of a reference crystal or molecule in each functional, in our DFT code, 8 runs (2 to 36 atoms): 6 to 37 s each on 8 vCPUs (AMD EPYC).", "a search for single sites' forms with the learned potential PET-OMat-S 1.0, which only proposes structures, 2 runs (192 atoms): 231 to 235 s each on 4 vCPUs (AMD EPYC).", "r²SCAN relaxations of one site, in our DFT code, 2 runs (192 atoms): 547 to 1,050 s each on 8 vCPUs (AMD EPYC).", "single points in PBEsol, RPBE, optB86b-vdW, in our DFT code (192 atoms): 1,222 s on 16 vCPUs (AMD EPYC).", "a search for forms and paths with the learned potential PET-OMat-S 1.0, which only proposes structures (193 atoms): 2,825 s on 8 vCPUs (AMD EPYC).", "a stretch of the search for the lowest path, which is many r²SCAN relaxations and elastic bands, in our DFT code, 8 runs (193 atoms): 2,597 to 5,286 s each on 16 vCPUs (AMD EPYC, AMD EPYC 9755).", "single points in HSE06, in our DFT code (193 atoms): 6,456 s on 32 vCPUs (AMD EPYC 9755)."]}